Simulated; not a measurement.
{"material": "amorphous Si₆₂Al₃₈ oxynitride with 50% N", "nominal_atomic_percent": {"Al": 15.52, "N": 29.58, "O": 29.58, "Si": 25.33}, "how_its_cells_were_made": "The learned potential PET-MAD-S 1.6 cooled 6 melts of about 99 atoms (starting temperature 3700 to 4200 K) at 81 to 93 K/ps, with its pressure corrected to DFT's, to 45% of their starting temperature, and then to 300 K in a few ps. VASP, in r²SCAN+rVV10 without spin, then relaxed each glass's atoms and volume at 0 K. Springs kept the hot anions from pairing. So fast a quench leaves more disorder than a real glass has, and the composition may really crystallise or unmix.", "cell": "Number 5 of 6. One cell's values scatter about the glass's.", "atoms_in_the_cell": {"Al": 15, "N": 29, "O": 29, "Si": 25}, "structure": {"method": "A learned potential's quench, last relaxed in r²SCAN+rVV10 by our DFT code.", "cubic_cell_side_angstrom": 10.337, "positions_angstrom": {"Al": [[6.56, 8.54, 8.89], [2.85, 4.07, 2.7], [3.23, 2.95, 10.04], [9.66, 2.02, 1.11], [5.83, 9.22, 1.69], [8.52, 8.82, 3.79], [0.84, 7.92, 1.39], [0.8, 4.81, 0.51], [6.24, 2.49, 8.27], [2.26, 10.05, 3.13], [6.31, 10.33, 6.06], [5.32, 5.55, 8.93], [7.36, 7.37, 5.64], [9.8, 6.33, 3.24], [5.17, 5.63, 3.94]], "N": [[1.02, 6.47, 4.34], [4.92, 1.26, 5.43], [6.86, 2.64, 3.74], [3.26, 10.16, 7.13], [1.18, 5.26, 9.08], [3.58, 5.95, 2.93], [0.11, 2.62, 7.93], [2.3, 0.0, 4.86], [9.75, 10.1, 8.03], [6.72, 6.77, 8.57], [8.77, 7.57, 7.03], [9.63, 8.28, 2.3], [5.29, 5.92, 0.5], [1.62, 3.83, 3.98], [8.94, 4.98, 8.5], [5.74, 0.59, 2.34], [3.84, 6.63, 8.02], [3.02, 0.54, 1.76], [1.3, 9.28, 0.13], [0.62, 4.43, 6.38], [9.56, 9.57, 5.24], [5.97, 4.2, 7.74], [9.29, 4.34, 3.31], [5.93, 9.77, 7.79], [3.3, 7.84, 5.28], [10.08, 2.11, 5.08], [5.62, 6.33, 5.71], [7.94, 2.29, 8.88], [6.58, 5.2, 2.9]], "O": [[2.79, 6.66, 0.25], [7.73, 1.09, 6.15], [3.69, 4.45, 9.24], [1.11, 8.44, 6.81], [4.71, 1.71, 8.44], [8.28, 0.46, 3.58], [2.26, 1.52, 9.74], [9.75, 3.6, 0.25], [8.45, 7.02, 4.31], [4.62, 2.49, 0.65], [2.35, 2.3, 6.29], [9.84, 0.89, 10.1], [6.85, 8.91, 0.23], [0.33, 2.0, 2.47], [3.07, 5.35, 5.71], [2.22, 3.84, 1.06], [6.84, 8.95, 5.12], [8.0, 1.8, 1.4], [4.12, 2.69, 3.13], [7.17, 4.24, 0.25], [2.05, 8.32, 2.77], [4.47, 8.19, 1.79], [0.51, 6.14, 1.59], [7.99, 6.51, 0.99], [7.23, 8.57, 2.5], [7.56, 4.56, 5.43], [5.08, 4.02, 5.02], [9.19, 8.41, 10.07], [3.97, 9.85, 9.77]], "Si": [[6.13, 4.7, 6.2], [9.37, 1.42, 8.49], [8.96, 0.8, 5.11], [7.21, 1.36, 2.69], [10.2, 9.63, 9.65], [2.42, 9.1, 6.08], [0.18, 4.42, 7.99], [3.94, 6.61, 6.34], [5.29, 2.51, 4.38], [0.76, 2.69, 6.34], [8.36, 3.79, 9.62], [6.74, 5.5, 1.23], [0.11, 3.09, 3.67], [2.48, 7.14, 3.88], [4.45, 0.09, 8.31], [8.26, 8.12, 1.2], [4.07, 6.71, 1.31], [3.26, 1.01, 5.88], [8.27, 6.48, 8.17], [7.68, 4.2, 3.8], [2.77, 5.83, 9.1], [4.4, 1.51, 1.88], [9.87, 8.89, 6.73], [2.58, 0.11, 0.14], [1.54, 5.08, 5.15]]}}, "density": {"method": "The volume that VASP's r²SCAN+rVV10 gave after the learned potential's quench.", "known_error": "It was 4% from the measured density (root mean square) in 45 oxide glasses and dense films.", "g_per_cm3": 2.97}, "thermal_conductivity": {"method": "Calculated by the harmonic theory of Allen and Feldman, in r²SCAN+rVV10 without spin, by our plane-wave PAW DFT code. That relaxed the cell's atoms again at its volume, to 0.003 eV/Å, and found its force constants by perturbation theory, at 500 eV and Γ. They were interpolated to 4×4×4 wavevectors, with the long-ranged forces of the Born charges. A mode's diffusivity sums its couplings to the others by the heat flux, and we gave that sum's delta function a Gaussian's standard deviation of 1.7 meV, which is four spacings of the lower half of the modes. The modes have Bose–Einstein statistics, and the structure is frozen at every temperature. Anharmonicity, the long free paths of sound waves, any electrons' heat and a film's interfaces are left out.", "known_error": "It usually reads low, and it failed its check on films. For about 55 bulk oxide glasses at room temperature, it gave a median 0.8 of the measured value, and 0.65 to 1.1 for eight in ten. About a quarter of those were measured as diffusivities, which we multiplied by our own heat capacities. For 19 oxide and nitride films the median was 0.8 too, but that range was 0.5 to 1.6, and it predicted the changes between one laboratory's films no better than assuming none. In–Zn and In–Ga–Zn oxides read 0.45 to 0.75, and no oxide of Hf or Zr could be checked. Other temperatures are nearly unchecked, and the cold values can be much lower still, as Si₃N₄'s was at 100 K.", "cautions": ["Some of these results are doubtful; see the notes after them."], "at_300_k_w_per_m_k": 1.3, "along_x_y_and_z_at_300_k_w_per_m_k": [1.3, 1.24, 1.37], "by_temperature_w_per_m_k": {"100 K": 0.499, "150 K": 0.793, "200 K": 1.02, "250 K": 1.18, "300 K": 1.3, "400 K": 1.47, "500 K": 1.57, "600 K": 1.63}, "notes_on_the_results": {"cautions": ["In this cell, halving or doubling the Gaussian changes the value at 100 K by 12%."]}}, "dielectric_response": {"method": "Perturbation theory in r²SCAN+rVV10 by our DFT code, on a shifted 2×2×2 mesh, with the ions' part from the harmonic modes at Γ. One soft mode can dominate that part in a cell.", "known_error": "These weren't themselves checked against measurements. In 356 oxide cells both constants were a median 2% above those of a method in VASP, whose static constant erred by about 25% against measured oxides. That one was 1.6 to 1.8 times too high for five of nine films with much La or Zr, and only 0.4 to 0.6 of the four highest measured constants, those of Nb₂O₅, SrTa₂O₆, LaLuO₃ and a bismuth borate.", "electronic_dielectric_constant": 3.36, "static_dielectric_constant": 8.27, "mean_born_charges_e": {"Al": 2.84, "N": -2.25, "O": -1.96, "Si": 3.18}}, "run_times": ["r²SCAN+rVV10 relaxation, perturbation theory with a field and Allen–Feldman sums in our DFT code (98 atoms): 443 s on 16 vCPUs (AMD EPYC)."]}